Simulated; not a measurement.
{"formula": "CoIn", "space_group": "P6/mmm", "property": "magnetocrystalline anisotropy and orbital moments", "method": {"name": "r²SCAN with spin–orbit coupling, in the projected form, by second variation, summed by tetrahedra, without the spins' canting", "program": "dft", "known_error": "On 20 ferromagnetic metals in our tests, given their measured structures and orders, it had the measured easy direction for 16 and the anisotropy constant within a factor of two for 10, but another order can reverse its sign. r²SCAN has no unique form for spins that can tilt. On 60 random magnets with small cells, in the DFT code but with smearing, older PAW data and coarser k-meshes, the spin–orbit part in its multicollinear form, which we trust less, differed from the projected form's by a median of 21%, and had the other sign for 6."}, "notes": ["The anisotropy is for 0 K, and includes the dipolar energy. We haven't tested the orbital moments against measurements.", "An element's sites are numbered as they come in the structure.", "The remaining notes are on the crystal's structure and ground state.", "r²SCAN can give a metal moments that are too large, or that the real one lacks, and can choose the wrong order."], "caution": "Some of these results are doubtful; see the notes after them.", "values": {"anisotropy_constant_MJ_per_m3": -0.25, "anisotropy_energy_meV_per_magnetic_atom": -0.055, "easy_plane_at_right_angles_to": "c", "direction_is_clear_of_the_k_point_error": false, "spin_magnetisation_T": 0.54, "orbital_moments_μB": {"spins along c": {"Co": 0.089, "In1": -0.005, "In2": -0.003}, "spins along a": {"Co": 0.086, "In1": -0.006, "In2": -0.005}}}, "structure": {"cell": {"a": 5.207, "c": 4.535}, "sites": [["Co", "3f", 0.5, 0, 0], ["In", "1a", 0, 0, 0], ["In", "2d", "1/3", "2/3", 0.5]], "relaxed_in": "r²SCAN", "starting_structure": "a calculated one from the Alexandria database"}, "ground_state": {"method": "r²SCAN", "program": "dft", "energy_above_hull_meV_per_atom": null, "magnetic_order": "ferromagnetic"}, "notes_on_the_results": {"notes": ["Spin–orbit coupling is added to the collinear state by second variation. In r²SCAN the spin moments within atomic spheres are Co 1.75, In1 −0.06 μB.", "The spins come out lying in the plane at right angles to c. Along c they cost 0.055 meV per magnetic atom more, so K = −0.246 MJ/m³, to within about 0.292 from the k-points and how they are summed. K is too near its error, so which direction is easier isn't settled.", "In meV per magnetic atom, the energy along a less that along c is made of −0.015 from spin–orbit coupling in second variation with smearing, −0.019 from removing the smearing and −0.021 from the dipolar fields between the atoms (without a sample's shape). Half the change in each element's spin–orbit energy is Co +0.032, In −0.035. That splits what two elements cause together equally between them, and would add up to the first part if second order were exact. Here the shares add up to −0.003, which is far from it, so they are at best a rough guide to which element causes the anisotropy.", "Orbital moments are means over a site's atoms, projected on orthogonalised (Löwdin) atomic orbitals, in second variation, and positive where parallel to the atom's spin.", "The anisotropy field 2|K|/M would be 1.15 T, but no field, magnetic hardness or energy product is given as a value, since K's sign isn't settled.", "The dipolar part is summed over the spin density of the run without spin–orbit coupling. It leaves out each atom's field on itself, taking an atom to be all the points that lie nearest to it. With touching spheres as the atoms, it would be −0.020 meV per magnetic atom, in place of −0.021.", "In its projected form, r²SCAN sees the spin density only along the direction that is being tested, so a tilt of the spins away from that direction has no exchange field. Symmetry lets the spins cant when they lie along some of these directions. The projected form leaves out the energy of that canting, which can exceed the whole anisotropy, and reverse its sign.", "By the DFT code's own check, second variation's spin–orbit part may be off even in sign, through terms of higher order in the coupling or too coarse a k-mesh.", "The finest k-mesh has 10,584 points. The directions' energies are summed on it by tetrahedra, which have no smearing but converge more slowly with the k-mesh. The density, the spin and orbital moments and the elements' shares have a Gaussian smearing of 0.1 eV. The PAW data and the cutoff, of 561 eV, are the defaults of the DFT code.", "The remaining notes are on the crystal's structure and ground state.", "The energy above the hull isn't given."]}, "run_times": {"this_property": ["r²SCAN single point (6 atoms, 392 k-points, spin-polarised): 11 s on 4 vCPUs (Intel Xeon).", "NumPy and SciPy, dipolar sum over the spin density: 3 s on 4 vCPUs (Intel Xeon).", "r²SCAN single point with force-theorem magnetic anisotropy, continued from the converged state, 2 runs (6 atoms, 392 k-points, spin-polarised): 72 s (3,136-point k-mesh for the non-self-consistent bands) and 2.1 min (10,584-point k-mesh for the non-self-consistent bands) on 4 vCPUs (Intel Xeon).", "Together these used 14 vCPU-minutes."]}}